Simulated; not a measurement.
{"formula": "Mg(H2PO4)2·2H2O", "space_group": "P2_1/c", "property": "band gap under pressure", "method": {"name": "r²SCAN+rVV10, from cells of slightly less and more volume with the shape and atoms relaxed, at 0 K", "program": "dft", "known_error": "In our tests of r²SCAN on nine mostly stiff crystals without moments, the gap's dE/d ln V was on average 1.0 eV from the measured one and its dE/dP 7 meV per GPa, though a soft crystal's error per GPa can be many times that."}, "notes": ["Its molecules, chains or layers are only weakly bound to one another, so the modulus, and any slope per GPa, is rough.", "The remaining notes are on the crystal's structure and ground state.", "The gap in r²SCAN+rVV10 is typically 20 to 30% too narrow, by our tests."], "values": {"gap_slope_with_pressure_meV_per_GPa": 98.6, "gap_slope_with_log_volume_eV": -4.7, "least_direct_gap_slope_with_log_volume_eV": -4.81, "hydrostatic_bulk_modulus_GPa": 47.7}, "structure": {"cell": {"a": 5.225, "b": 9.89, "c": 8.53, "beta": 123.78}, "sites": [["Mg", "2a", 0, 0, 0], ["H", "4e", 0.1164, 0.2182, 0.5046], ["H", "4e", 0.4021, 0.5759, 0.3361], ["H", "4e", 0.4153, 0.0465, 0.7287], ["H", "4e", 0.4659, 0.6125, 0.1055], ["P", "4e", 0.1019, 0.714, 0.8425], ["O", "4e", 0.0069, 0.163, 0.8519], ["O", "4e", 0.1288, 0.1614, 0.6063], ["O", "4e", 0.1246, 0.6336, 0.3622], ["O", "4e", 0.4229, 0.6471, 0.9834], ["O", "4e", 0.4681, 0.0355, 0.2036]], "relaxed_in": "r²SCAN+rVV10", "starting_structure": "a calculated one from the Materials Project"}, "ground_state": {"method": "r²SCAN+rVV10", "program": "dft", "energy_above_hull_meV_per_atom": 0, "band_gap_eV": 6.32, "magnetic_order": "none"}, "notes_on_the_results": {"notes": ["With 2% less and more volume (steps of 0.02 in ln V), and the shape and atoms relaxed, the pressure changes by +1.01 and −0.89 GPa, which is a bulk modulus of 47.7 GPa. Each 1% of volume changes a by 0.46%, b by 0.14% and c by 0.20%, and the angles too.", "The r²SCAN+rVV10 gap changes by +96 meV when squeezed and by −92 meV when stretched, so dE/d ln V is −4.70 eV and dE/dP is 98.6 meV per GPa.", "The least direct gap changes by +98 meV when squeezed and by −94 meV when stretched, so its dE/d ln V is −4.81 eV and its dE/dP is 100.9 meV per GPa."]}, "run_times": {"this_property": ["r²SCAN+rVV10 relaxation in a fixed cell, 9 runs (42 atoms, 108 k-points): from 15 s (1 step) to 43 s (8 steps) on 16 vCPUs (AMD EPYC), summing to 4.1 min.", "r²SCAN+rVV10 single point with band energies, 3 runs (42 atoms, 36 k-points, bands at 36 k-points): 7 to 9 s each on 16 vCPUs (AMD EPYC), summing to 24 s.", "Together these used 73 vCPU-minutes."]}}